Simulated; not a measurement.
{"material": "amorphous Si₅₈Al₃₀Zr₁₂ oxynitride with 35% N", "nominal_atomic_percent": {"Al": 11.65, "N": 21.4, "O": 39.75, "Si": 22.53, "Zr": 4.66}, "how_its_cells_were_made": "The learned potential PET-MAD-S 1.6 cooled 6 melts of about 102 atoms (starting temperature 3600 to 4300 K) at 80 to 94 K/ps, with its pressure corrected to DFT's, to 45% of their starting temperature, and then to 300 K in a few ps. VASP, in r²SCAN+rVV10 without spin, then relaxed each glass's atoms and volume at 0 K. Springs kept the hot anions from pairing. So fast a quench leaves more disorder than a real glass has, and the composition may really crystallise or unmix.", "cell": "Number 3 of 6. One cell's values scatter about the glass's.", "atoms_in_the_cell": {"Al": 12, "N": 22, "O": 41, "Si": 23, "Zr": 5}, "structure": {"method": "A learned potential's quench, last relaxed in r²SCAN+rVV10 by our DFT code.", "cubic_cell_side_angstrom": 10.539, "positions_angstrom": {"Al": [[6.67, 6.6, 0.0], [4.05, 0.52, 4.35], [9.36, 5.92, 1.92], [9.47, 2.19, 0.63], [2.19, 7.61, 8.49], [9.63, 8.63, 9.31], [1.14, 1.98, 5.67], [3.02, 0.61, 9.79], [6.72, 10.0, 3.5], [6.87, 5.2, 8.02], [4.62, 4.04, 9.19], [6.1, 1.08, 9.15]], "N": [[4.02, 5.57, 2.91], [3.01, 1.68, 5.42], [5.45, 6.38, 7.99], [1.93, 6.96, 4.68], [5.16, 3.33, 4.73], [4.72, 6.15, 5.5], [5.97, 3.62, 1.91], [2.57, 6.21, 7.36], [6.33, 4.88, 9.78], [6.03, 8.23, 9.85], [9.38, 8.69, 5.81], [7.79, 0.61, 9.7], [4.2, 3.97, 7.36], [7.69, 2.46, 3.93], [0.16, 2.44, 4.09], [6.17, 1.15, 7.37], [6.65, 8.75, 7.09], [9.94, 7.08, 3.24], [2.95, 9.61, 4.27], [2.45, 4.34, 5.2], [9.81, 10.0, 8.17], [1.86, 8.21, 2.23]], "O": [[8.2, 9.16, 3.29], [1.39, 8.73, 7.22], [0.41, 7.43, 9.19], [1.75, 0.67, 2.51], [6.11, 6.48, 1.6], [4.2, 8.86, 1.33], [5.6, 2.59, 9.92], [2.19, 2.22, 9.92], [9.05, 9.03, 0.33], [8.58, 7.47, 8.36], [8.44, 6.29, 0.35], [2.16, 9.86, 0.02], [4.82, 0.13, 10.08], [8.94, 0.85, 1.56], [0.44, 2.72, 1.37], [10.18, 1.81, 9.49], [8.09, 6.46, 6.07], [8.22, 3.29, 0.23], [6.72, 4.33, 6.45], [1.02, 2.66, 7.29], [9.17, 4.37, 2.69], [8.7, 4.85, 7.93], [5.44, 1.04, 3.3], [8.85, 1.84, 7.28], [6.64, 5.35, 3.82], [5.57, 8.73, 3.75], [3.05, 0.71, 8.09], [3.45, 4.58, 10.34], [2.52, 3.2, 2.63], [3.93, 8.61, 7.93], [7.14, 0.2, 5.18], [9.06, 3.97, 5.42], [0.19, 5.65, 0.75], [0.18, 9.59, 3.78], [6.66, 9.97, 1.36], [2.77, 7.36, 10.17], [0.16, 5.72, 6.44], [1.48, 5.38, 2.7], [0.69, 4.17, 9.41], [4.76, 10.17, 5.79], [0.81, 0.26, 6.05]], "Si": [[1.0, 2.65, 8.87], [1.16, 2.16, 2.75], [5.83, 4.93, 5.15], [4.16, 5.74, 7.07], [8.16, 7.95, 6.81], [3.71, 3.21, 5.84], [8.16, 10.32, 0.64], [5.46, 8.04, 8.23], [6.22, 10.28, 6.45], [9.05, 0.9, 8.57], [1.75, 5.84, 5.93], [0.01, 9.56, 6.73], [9.48, 8.57, 4.01], [6.09, 2.62, 3.36], [2.75, 4.65, 3.53], [6.65, 3.57, 0.31], [5.63, 5.26, 2.49], [1.1, 6.95, 3.21], [1.67, 9.7, 3.2], [2.68, 8.5, 0.74], [5.42, 9.35, 0.4], [9.18, 3.3, 3.88], [9.17, 5.26, 6.37]], "Zr": [[9.88, 5.79, 9.47], [7.35, 2.27, 6.05], [2.86, 10.08, 6.61], [4.04, 7.58, 3.99], [1.81, 4.33, 0.72]]}}, "density": {"method": "The volume that VASP's r²SCAN+rVV10 gave after the learned potential's quench.", "known_error": "It was 4% from the measured density (root mean square) in 45 oxide glasses and dense films.", "g_per_cm3": 3.39}, "thermal_conductivity": {"method": "Calculated by the harmonic theory of Allen and Feldman, in r²SCAN+rVV10 without spin, by our plane-wave PAW DFT code. That relaxed the cell's atoms again at its volume, to 0.003 eV/Å, and found its force constants by perturbation theory, at 500 eV and Γ. They were interpolated to 4×4×4 wavevectors, with the long-ranged forces of the Born charges. A mode's diffusivity sums its couplings to the others by the heat flux, and we gave that sum's delta function a Gaussian's standard deviation of 1.5 meV, which is four spacings of the lower half of the modes. The modes have Bose–Einstein statistics, and the structure is frozen at every temperature. Anharmonicity, the long free paths of sound waves, any electrons' heat and a film's interfaces are left out.", "known_error": "It usually reads low, and it failed its check on films. For about 55 bulk oxide glasses at room temperature, it gave a median 0.8 of the measured value, and 0.65 to 1.1 for eight in ten. About a quarter of those were measured as diffusivities, which we multiplied by our own heat capacities. For 19 oxide and nitride films the median was 0.8 too, but that range was 0.5 to 1.6, and it predicted the changes between one laboratory's films no better than assuming none. In–Zn and In–Ga–Zn oxides read 0.45 to 0.75, and no oxide of Hf or Zr could be checked. Other temperatures are nearly unchecked, and the cold values can be much lower still, as Si₃N₄'s was at 100 K.", "at_300_k_w_per_m_k": 1.12, "along_x_y_and_z_at_300_k_w_per_m_k": [1.2, 1.07, 1.1], "by_temperature_w_per_m_k": {"100 K": 0.448, "150 K": 0.696, "200 K": 0.882, "250 K": 1.02, "300 K": 1.12, "400 K": 1.26, "500 K": 1.35, "600 K": 1.4}}, "dielectric_response": {"method": "Perturbation theory in r²SCAN+rVV10 by our DFT code, on a shifted 2×2×2 mesh, with the ions' part from the harmonic modes at Γ. One soft mode can dominate that part in a cell.", "known_error": "These weren't themselves checked against measurements. In 356 oxide cells both constants were a median 2% above those of a method in VASP, whose static constant erred by about 25% against measured oxides. That one was 1.6 to 1.8 times too high for five of nine films with much La or Zr, and only 0.4 to 0.6 of the four highest measured constants, those of Nb₂O₅, SrTa₂O₆, LaLuO₃ and a bismuth borate.", "electronic_dielectric_constant": 3.49, "static_dielectric_constant": 9.19, "mean_born_charges_e": {"Al": 2.95, "N": -2.33, "O": -1.99, "Si": 3.25, "Zr": 4.53}}, "run_times": ["r²SCAN+rVV10 relaxation, perturbation theory with a field and Allen–Feldman sums in our DFT code (103 atoms): 452 s on 16 vCPUs (AMD EPYC)."]}